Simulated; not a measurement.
{"formula": "Pd8P2Te", "space_group": "C2/m", "property": "optical response and colour of a metal", "method": {"name": "r²SCAN", "program": "dft", "known_error": "In our tests on 21 metals, its reflectance near 633 nm missed the measured one by 4 percentage points in the median, but by 19 to 28 in copper, TiN and AuAl₂, and in an earlier test by 38 in VN."}, "notes": ["The spectrum is that of independent particles, without local fields or spin–orbit coupling. The free electrons' damping isn't calculated, but taken as 0.1 eV. The transitions between bands are smeared by 0.1 eV, and their lifetimes, which would smooth peaks and dips, are left out.", "A reflectance is a flat surface's at normal incidence, and the colour is that of its mirror reflection in daylight. They and ε are means over polarisations. The film is free-standing and has that mean ε, and the sunlight is AM1.5G. The sphere is far smaller than the wavelength, and a value for a range is a mean over photon energy.", "The lowest plasmon is taken as the first energy at which ε₁ rises through zero with an ε₂ under 2, or under 5 if that zero is sharp. The strongest peak of energy loss can lie far higher. Over 8 eV ε₁ often grazes zero, so the plasmon can be many eV wide, and another zero could have counted. Its energy hasn't been tested against measurement."], "values": {"unscreened_plasma_energy_of_free_electrons_eV": 3.48, "least_unscreened_plasma_energy_over_polarisations_eV": 3.05, "polarisation_of_plasmon_and_onset": "in the direction in which the crystal conducts best", "lowest_plasmon_eV": 16.73, "interband_onset_eV": null, "reflectance_percent": {"450 nm": 46, "550 nm": 49, "633 nm": 57, "650 nm": 58}, "permittivity_at_633_nm": {"ε1": -5.3, "ε2": 15}, "interband_ε2": {"0.5 eV": 86, "0.75 eV": 54, "1 eV": 38, "1.25 eV": 30, "1.5 eV": 25, "2 eV": 14, "3 eV": 12, "5 eV": 6.3}, "plasmonic_quality_−ε1/ε2_at_633_nm": 0.35, "colour_CIELAB": {"L*": 76, "a*": 5, "b*": 4, "C*": 6}, "sunlight_absorbed_by_an_opaque_piece_percent": 40, "daylight_through_a_10_nm_film_percent": 32, "width_of_hyperbolic_range_eV": 0.0, "absorption_of_a_small_sphere_in_water_um2_per_um3": {"400 to 700 nm": 19, "700 to 1350 nm": 5.2}, "mean_interband_ε2_from_800_to_2500_nm": 43}, "structure": {"cell": {"a": 15.007, "b": 3.941, "c": 6.275, "beta": 113.21}, "sites": [["Pd", "4i", 0.0941, 0, 0.4746], ["Pd", "4i", 0.1819, 0, 0.9737], ["Pd", "4i", 0.3022, 0, 0.6764], ["Pd", "4i", 0.4555, 0, 0.2462], ["P", "4i", 0.3154, 0, 0.3205], ["Te", "2a", 0, 0, 0]], "relaxed_in": "r²SCAN", "starting_structure": "a calculated one from the Alexandria database"}, "ground_state": {"method": "r²SCAN", "program": "dft", "energy_above_hull_meV_per_atom": 51, "magnetic_order": "none"}, "notes_on_the_results": {"notes": ["The free electrons' plasma energy is 3.48 eV (3.8 at 6° from c, 3.5 along b and 3.0 nearly perpendicular to the bc plane). The plasmon is given for light polarised in the direction in which the crystal conducts best. That polarisation's ε₁ first rises through zero at 5.36 eV, but with an ε₂ of 5.6 that is too damped to count as a plasmon. The lowest zero that is sharp, or has little loss, is the plasmon at 16.73 eV.", "For light polarised in the direction in which the crystal conducts best, the ε₂ of the transitions between bands is already over 1 at 0.3 eV, the lowest energy that is looked at, so no onset is given. A clear window, in which it stays under 1 just above the plasmon, is looked for only where the plasmon lies under 5 eV.", "At 633 nm, depending on the polarisation, the reflectance runs from 54 to 61%, a contrast of 7 points.", "The absorption of a small sphere of it in water has no strong, clear peak between 0.5 and 5 eV, but rises to 70 μm² per μm³ by 5 eV. The sphere's plasmon needs ε₁ near −3.5 and a small ε₂.", "From 2.41 eV to 3.99 eV, ε₁ is negative for one polarisation and positive for another, and that is the widest of several such stretches. But to count as hyperbolic it has to be larger in size than ε₂ in both, and no such range is 0.05 eV wide. Within that stretch it comes nearest at 2.84 eV, where ε is −3.1 + 13i at 23° from c and 1.9 + 11i along b."]}, "run_times": {"this_property": ["r²SCAN single point with independent-particle optics (11 atoms, 384 k-points, 179 bands, k·p interpolation between the k-points): 2.0 min on 16 vCPUs (Intel Xeon)."]}}